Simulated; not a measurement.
{"formula": "Ta2Co3Au2", "space_group": "R-3m", "property": "optical response and colour of a metal", "method": {"name": "r²SCAN", "program": "dft", "known_error": "In our tests on 21 metals, its reflectance near 633 nm missed the measured one by 4 percentage points in the median, but by 19 to 28 in copper, TiN and AuAl₂, and in an earlier test by 38 in VN."}, "notes": ["The spectrum is that of independent particles, without local fields or spin–orbit coupling. The free electrons' damping isn't calculated, but taken as 0.1 eV. The transitions between bands are smeared by 0.1 eV, and their lifetimes, which would smooth peaks and dips, are left out.", "A reflectance is a flat surface's at normal incidence, and the colour is that of its mirror reflection in daylight. They and ε are means over polarisations. The film is free-standing and has that mean ε, and the sunlight is AM1.5G. The sphere is far smaller than the wavelength, and a value for a range is a mean over photon energy. The dip is the lowest clear local minimum from 390 to 750 nm, and its place is only rough.", "The lowest plasmon is taken as the first energy at which ε₁ rises through zero with an ε₂ under 2, or under 5 if that zero is sharp. The strongest peak of energy loss can lie far higher. Over 8 eV ε₁ often grazes zero, so the plasmon can be many eV wide, and another zero could have counted. Its energy hasn't been tested against measurement.", "The remaining notes are on the crystal's structure and ground state.", "r²SCAN puts the magnetic metals Cr, Fe and Co too low in energy beside many of their compounds, so one that has been made can seem unstable, most of all where that element is among its competing phases.", "r²SCAN can give a metal moments that are too large, or that the real one lacks, and can choose the wrong order."], "caution": "Some of these results are doubtful; see the notes after them.", "values": {"unscreened_plasma_energy_of_free_electrons_eV": 3.01, "least_unscreened_plasma_energy_over_polarisations_eV": 2.87, "polarisation_of_plasmon_and_onset": "along c", "lowest_plasmon_eV": 11.36, "interband_onset_eV": null, "reflectance_percent": {"450 nm": 49, "550 nm": 50, "633 nm": 56, "650 nm": 56}, "permittivity_at_633_nm": {"ε1": 2.4, "ε2": 23}, "dip_in_reflectance": {"wavelength_nm": 460, "reflectance_percent": 49}, "interband_ε2": {"0.5 eV": 60, "0.75 eV": 53, "1 eV": 35, "1.25 eV": 29, "1.5 eV": 30, "2 eV": 22, "3 eV": 19, "5 eV": 11}, "colour_CIELAB": {"L*": 77, "a*": 2, "b*": 2, "C*": 3}, "sunlight_absorbed_by_an_opaque_piece_percent": 44, "daylight_through_a_10_nm_film_percent": 22, "width_of_hyperbolic_range_eV": 0.0, "absorption_of_a_small_sphere_in_water_um2_per_um3": {"400 to 700 nm": 11, "700 to 1350 nm": 4.1}, "mean_interband_ε2_from_800_to_2500_nm": 40}, "structure": {"cell": {"a": 4.274, "c": 19.97}, "sites": [["Ta", "6c", 0, 0, 0.3844], ["Co", "3a", 0, 0, 0], ["Co", "6c", 0, 0, 0.2618], ["Au", "6c", 0, 0, 0.1303]], "relaxed_in": "r²SCAN", "starting_structure": "a calculated one from the Alexandria database"}, "ground_state": {"method": "r²SCAN", "program": "dft", "energy_above_hull_meV_per_atom": 63, "magnetic_order": "ferrimagnetic", "kind_of_order_is_decided_in_this_method": false}, "notes_on_the_results": {"notes": ["The free electrons' plasma energy is 3.01 eV (2.9 across c and 3.3 along c). The plasmon is given for light polarised along c, where the crystal conducts best. That polarisation's ε₁ first rises through zero at 0.37 eV, but with an ε₂ of 117 that is too damped to count as a plasmon. The lowest zero that is sharp, or has little loss, is the plasmon at 11.36 eV.", "For light polarised along c, the ε₂ of the transitions between bands is already over 1 at 0.3 eV, the lowest energy that is looked at, so no onset is given. A clear window, in which it stays under 1 just above the plasmon, is looked for only where the plasmon lies under 5 eV.", "At 633 nm, by axis, ε is 7.3 + 23i across c and −7.4 + 23i along c. Depending on the polarisation, it reflects 52% across c and 63% along c, a contrast of 10 points by the unrounded values.", "The absorption of a small sphere of it in water has no strong, clear peak between 0.5 and 5 eV, but rises to 47 μm² per μm³ by 5 eV. The sphere's plasmon needs ε₁ near −3.5 and a small ε₂.", "From 1.43 eV to 2.34 eV, ε₁ is negative for one polarisation and positive for another, and that is the widest of several such stretches. But to count as hyperbolic it has to be larger in size than ε₂ in both, and no such range is 0.05 eV wide. Within that stretch it comes nearest at 2.06 eV, where ε is 7.4 + 22i across c and −6.2 + 18i along c.", "r²SCAN puts the filled d bands of Au too high, so any transitions from them begin too low, in a true metal by some tenths of an eV. These are the figures of the magnetic order that is given, and can change much with that order. The plasma energy and colour can be far off if the moments are false. Its magnetic order, with its orbitals, has less symmetry than the structure, and so adds to any difference between polarisations. Domains, or warmth, would average that part out.", "The remaining notes are on the crystal's structure and ground state.", "The magnetic order is undecided, since most of the net moment is that of Co spins, alone or in chains or layers, on which the other spins' couplings largely cancel, and no order was obtained that differs only in that these alternate.", "In its magnetic order, a distortion shifts atoms by up to 0.02 Å, which is averaged out in the structure that is given."]}, "run_times": {"this_property": ["r²SCAN single point with independent-particle optics (7 atoms, 864 k-points, 117 bands, k·p interpolation between the k-points, spin-polarised): 3.3 min on 4 vCPUs (AMD EPYC)."]}}